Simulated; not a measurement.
{"film": "W", "face": "W(110)", "precursor": "W((CH3)3CN)2(N(CH3)2)2", "co_reactants": ["N2O"], "about": "A calculated cycle of thermal atomic layer deposition (ALD), in growth on one face of the film itself, so it says nothing of nucleation on another material. Its values are calculated, and use a measurement only where they say so. The precursor and the process may never have been tried, and volatility wasn't calculated. * marks an adsorbed species, (g) a gas and (s) a solid. Formulas show which atoms are joined, and no multiple bonds.", "caveat": "In rev-vdW-DF2's tests of this slab with Cl, CO and an adatom, a finer k-mesh than the energies' moved an energy of adsorption by up to 0.04 eV (2.1%), a wider cell (where the site was the same) by 0.010 eV (0.5%), and more held layers by 0.02 eV (0.8%), where the percentages are of those energies' mean size.", "series": ["Thermal ALD on W(110) with N2O, in which the metal's precursor changes", "Thermal ALD on W(110) from W((CH3)3CN)2(N(CH3)2)2, in which the co-reactant changes", "Thermal ALD from W((CH3)3CN)2(N(CH3)2)2 and N2O, in which the film or its face changes"], "conditions": "W((CH3)3CN)2(N(CH3)2)2 at 10 Pa for 2 s, then N2O at 100 Pa for 10 s, each followed by 5 s in vacuum.", "method": {"slab": "The slab was cut from the crystal at rev-vdW-DF2's lattice (a = 3.172 Å), and is 6.7 Å thick, with its lowest 50% of atoms held.", "dft": "Plane-wave PAW DFT in our DFT code. Each adsorbed fragment and each step was calculated alone on a slab about 11 to 14 Å wide. Learned potentials proposed poses and paths, and rev-vdW-DF2 gave the structures and the adsorbates' harmonic vibrations. r²SCAN+rVV10, optB88-vdW and RPBE are single points on those. optB88-vdW is close kin to rev-vdW-DF2, so their agreement shows little. RPBE has no dispersion, and can leave a molecule unbound on those structures, which acts as a false barrier to its landing, so its kinetics means little for bulky precursors.", "network": "The steps were listed by rule: the loss of each ligand, the scissions of small fragments, chosen transfers of H and of ligands, and the ways to volatile products. A step outside that list may be faster. A metal complex or silane that any of our cycles doses is taken only in the pose in which it lands, even where a step makes it on the face. Some have a form that is lower by 0.2 to about 2 eV, so such a step can be far too slow. A larger ligand breaks down only by the one or two routes that a rough search with the learned potential PET-MAD found easiest, and takes H in one order. That choice matters: for one Ru precursor, adding other cycles' carbon fragments cut the growth 7 to 600 times, and the precursor's own deposition thousands of times.", "rates": "Harmonic transition-state theory, on the adsorbates' own modes less a saddle's lowest, with those under 50 cm⁻¹ raised to that, and ideal gases with their full entropy. There's no tunnelling, and equivalent paths count once. Diffusion and a molecule's landing in its adsorbed state are assumed to have no barrier. An atom joins or leaves a solid, with no barrier, as a bare adatom. On a flat face a lone one usually lies well above the solid, so the last ligand may leave more easily at a real step or island. A metal atom can also do so with one of the face's O, as at a kink, and in a further run with one halogen. Either can give etching, which may or may not be real. Where DFT's layers of a compound film's own elements, or of Al or Zn, gather into islands, atoms also pass straight between those and the solids, which can speed etching as well as growth, though a step's values are a lone adatom's. Other atoms first have to leave theirs.", "simulation": "Our own mean-field rate equations, with 15 sites a nm² and nothing fitted to measurements, ran from the clean face for up to 100 cycles. Residues can go on building up for thousands, so even a growth that isn't marked as still changing may later fall, or stop. By-products never return, one with a metal, Si or B but no C or H leaves no faster than its vapour pressure in that functional allows (where it isn't also a reactant, and the calculated solids and 100 Pa of O2 can make it up; RPBE's is often many powers of ten above the others', and can give false etching), and the face keeps its structure. In a cycle, residues stay on top and block the face, and a solid that their chemical potentials favour is only noted. The precursor was also run by itself, on the steps that all its cycles on this face share, and once more with its metal's carbides, nitrides, oxides and phosphides free to grow and one atomic layer of the film within reach. Any carbon of its own can also become graphite, with no barrier, in a third such run, and in no other. In those three its own O, and its N except on a nitride, are crowded as its other fragments are. No other solid has a surface of its own, so the model can miss the growth of an oxide that ends a real window. The cycles ended sooner only where they repeated exactly, or were very slow to integrate. Any others are marked as still changing if their deposit varied by over 5% plus 0.005 atoms a nm² in the last 30, unless they swing. A swing's mean can depend on the time steps. Bare foreign adatoms that are under 1e-20 a site name no solid, unless the face also holds islands of them, or bare carbon chains.", "crowding": "A fragment's binding weakens as in DFT's layers of it, or of one with the same two or more atoms other than H, and steeply beyond the densest, which a small cell can make too sharp for a large ligand. Any other, and NH3, is raised by the layer's spreading pressure times its van der Waals footprint, and if it's volatile by at most its binding. Any attraction in DFT's layers is left out, unless single atoms gather into islands. A gas with a calculated vapour pressure counts as volatile above 1e-4 Pa, a sharp switch that can itself start or stop the growth. Only this cycle's own layers lend their curves, so another cycle on this face may crowd the same fragment differently. A molecule that may lie on top of the layer takes almost no room, so one that evaporates slowly can pile up past a layer. A metal complex's saddle is raised as its reactants are, and any other by the mean of its two sides. There are no hydrogen bonds between unlike species, so NH3 and H2O are hindered too much. In 5678 of our rev-vdW-DF2 calculations of a fragment or a saddle in a layer of another, made after this rule was chosen, the mean rise was 0.52 eV, and 0.80 eV by this rule, whose mean error was 0.50 eV (77% of the rises' mean size). 40% of those layers were of O, CO, Cl or F, and 75% on pure metals. A full layer can jam, since a step's products need their whole size in it, which can give a false lack of growth. Growth can be very sensitive to those sizes: making one residue 7% smaller cut one cycle's a hundredfold, and giving fragments that differ only in H their own sizes, in place of one, moved some onsets by over 200 K, in several functionals alike. The model also assumes that H crowds only H, that bare metal atoms crowd only each other, that a co-reactant's own O, N, halogen, Si, B, Al or Zn species crowd only each other (but for O beside a halide or oxide precursor), and that all the rest crowd each other. In DFT's layers those groups do crowd each other. The assumption stands in for a real layer's defects and for reactions on top of it, so the groups' amounts can add up to more than a real face holds. One further run has a single group. Where a layer was calculated in two cells, and its lone fragment binds more strongly in the wider one than in the narrower, that gain is left out, as is any smaller repulsion."}, "checks_against_measurements": ["This model missed our pass mark against published processes (70% of each outcome right, and temperatures within 50 K, better than guessing their median and 75% in order). So did an earlier version, whose cases guided its changes. It ran at its own doses, on flat faces, and is fitted to no case, but wasn't built blind to any. Growth counted, self-limited or not, at any temperature that the paper tried, unless one foreign solid stayed favoured. The figures are rev-vdW-DF2's. Its new cases are too few for a pass. Of 6 processes that grew the metal, it grew it in 3, but all of those are just old cases with one more dose. In 6 that grew an oxide or a nitride, it grew no metal, but nothing else either. For 7 precursors, its temperatures of decomposition were a mean 219 K from the published ones (42% of the absolute temperature; +162 K with its sign), or 120 K (23%; +40 K) if their carbon can become graphite, against 85 K for guessing their median. Many of the published ones are only upper bounds, and one is disputed. On the old cases, which are no test of the changes, it grew the metal in 19 of the 24 that did (RPBE in 4, and rev-vdW-DF2 in 2 if every adsorbate crowds every other), and wrongly in 3 of the 11 that didn't. It was off by 78 K (16%; +58 K) in 18 lowest reported temperatures of growth, against 47 K for guessing, and by 267 K (50%; +255 K) in 8 of decomposition, or 126 K (24%; +37 K) with graphite, against 86 K. Temperatures outside 50 to 650 °C count as those ends, and without graphite 9 of the 15 precursors didn't decompose below 650 °C. Most of the processes that grew the metal burn the ligands of Ru, Rh or Ir, and none confirms the model's growth from a chloride, or of a silicide or an aluminide.", "The model also missed our pass mark on published processes for Co, Cu, Ni, Pt, W and four nitrides, with no silicide or aluminide among them. They were listed beforehand, but the model was then changed after runs on closely related cycles, and a few weren't calculated. In rev-vdW-DF2 it grew the metal in 13 of 15 that did (7 if every adsorbate crowds every other, and 4 in RPBE), though two of those were only a Cu precursor's own decomposition. The count stayed at 13 until more of nitrogen's steps were added, which made it 14, but that came after these results had been seen, so the gain is no test. It grew the metal in just 2 of 12 more that had been set aside as poorer tests. It grew a conducting nitride in 2 of 10 that did, and only from 450 °C. Of 28 that gave an oxide, another nitride or nothing, it wrongly grew the conductor in 11 (4 with that crowding), and nothing in 14. With O₂ or O₃ as the only co-reactant, all 12 processes of Co, Cu, Ni and W really gave oxides, but it gave the metal in 7. It was off by a mean 122 K (23% of the absolute temperature; +89 K with its sign) in 11 lowest reported temperatures of growth, most of all on the nitrides, against 79 K for guessing their median. In 11 temperatures of decomposition, many only bounds and none on Cu or Ni, it was off by 264 K (51%; +264 K), or 135 K (26%; +84 K) with graphite, against 66 K. Those figures count as 650 °C the 2 that didn't grow below that, and the 7 that didn't decompose (1 with graphite).", "Against the tabulated enthalpies of 26 whole reactions of 12 precursors (halides, carbonyls and RuO₄), for each molecule of precursor, the mean absolute error was 1.57 eV (47% of the mean size) in rev-vdW-DF2, 1.59 (47%) in r²SCAN+rVV10, 1.94 (57%) in optB88-vdW and 1.76 (52%) in RPBE. Every one was too far uphill in every method, so the methods' spread doesn't show this error. VASP repeated three of them in all but RPBE, and was a further 0.05 to 0.36 eV uphill (2% to 13% of the error). In rev-vdW-DF2, 93 differences between them of over 0.3 eV (5.1 on average) were 15% off, and 95% had the right sign. So rev-vdW-DF2 missed our pass mark (0.5 eV and 15%). For 3 that burn two precursors' ligands, the mean absolute error was 5.53 eV (8.9% of the mean size) in rev-vdW-DF2, 4.46 (7.1%) in r²SCAN+rVV10, 5.67 (9.1%) in optB88-vdW and 4.88 (7.8%) in RPBE. So rev-vdW-DF2 missed our pass mark (the same).", "Against 15 barriers of small molecules on Ru, Rh, Ir and NiAl, derived from measurements (three are those of functionals that match molecular beams, one of them RPBE), the mean absolute error was 0.41 eV (46% of the mean size) in rev-vdW-DF2, 0.50 (55%) in r²SCAN+rVV10, 0.35 (39%) in optB88-vdW and 0.16 (18%) in RPBE. On average rev-vdW-DF2 put the 7 from the gas 0.56 eV (77%) too low, the 5 splittings on the surface 0.29 eV (31%) too low and the 3 recombinations 0.28 eV (22%) too high. In rev-vdW-DF2, 29 differences between them of over 0.2 eV (0.87 on average) were 58% off, and 86% had the right sign. So rev-vdW-DF2 missed our pass mark (0.2 eV and 25%, with differences under 50% off and 85% right in sign). RPBE met it. Trends between faces are barely tested. No measured case had a halogen, a precursor or a large ligand, or was on Mo or a silicide.", "Against 9 binding energies of H, O and small molecules on Ru, Rh and Ir, derived from measurements, the mean absolute error was 0.33 eV (29% of the mean size) in rev-vdW-DF2, 0.49 (43%) in r²SCAN+rVV10, 0.33 (29%) in optB88-vdW and 0.29 (25%) in RPBE. In rev-vdW-DF2, all of them were too strong. RPBE's error is mostly that of NH₃ and two alkanes, which it binds too weakly or not at all. In rev-vdW-DF2, 7 differences between them of over 0.2 eV (0.61 on average) were 25% off, and 100% had the right sign. So rev-vdW-DF2 missed our pass mark (0.2 eV and 25%, with differences under 50% off and 85% right in sign). Trends between faces are barely tested. No measured case had a halogen, a precursor or a large ligand, or was on Mo or a compound."], "this_network": {"fragments": 101, "steps": {"with a saddle": 186, "with no saddle on their lowest proposed path": 4, "with an estimated top": 3}, "layers": 18}, "how_steps_are_given": "Each functional's list is the reaction energy and the barrier (electronic, in eV), and log10 of the rate constant per second at 200, 300 and 400 °C. All are for the bare face, and count from reactants that lie apart, so crowding changes them. A rate is the constant times each reactant's coverage, and a landing's is for one site at its dose's pressure. The bonds and the prefactor are rev-vdW-DF2's, and the prefactor goes with the electronic barrier at 300 °C. The lists of fastest steps rank only scissions, chosen transfers and desorption, and not additions or most other reverse steps, which may be faster.", "cycle": {"simulation": "rev-vdW-DF2's at 450 °C", "outcome": "self-limited growth", "its last cycle's balance for each W atom, to two figures, without traces but with side reactions, which an endless supply of gas can make huge": "W((CH3)3CN)2(N(CH3)2)2(g) + 34000 N2O(g) → W(s) + 9.7 CO2(g) + 2.3 CO(g) + 15 H2(g) + 34000 N2(g) + 17000 O2(g)", "route": "One closed route along that cycle's net flows, for one unit of W. Others run beside it, so its net reaction needn't be the balance.", "net": {"reaction": "W((CH3)3CN)2(N(CH3)2)2(g) + 24 N2O(g) → W(s) + 12 CO2(g) + 15 H2(g) + 26 N2(g)", "electronic energy, and free energy at 200, 300 and 400 °C with each gas at 1 bar, in eV": {"rev-vdW-DF2": [-47.78, -69.93, -73.69, -77.54], "r²SCAN+rVV10": [-49.27, -71.42, -75.18, -79.02], "optB88-vdW": [-50.06, -72.21, -75.97, -79.82], "RPBE": [-51.29, -73.44, -77.2, -81.05]}, "agreement": "The functionals agree on the sign at 300 °C, where they differ by up to 3.51 eV, or 5% of its mean size.", "by_other_methods": {"about": "Enthalpy at 298 K, partly from measurement. The gases and the solid's free atoms are in each method, in Gaussians, with rev-vdW-DF2's vibrations. The atoms condense by their elements' measured enthalpies of sublimation (CRC Handbook, 2000), and a compound forms from its elements in rev-vdW-DF2. It has no spin–orbit coupling, whose lowering of a heavy atom would put deposition further downhill. No rate or simulation uses it. Against the tabulated enthalpies of 12 reductions of gaseous halides and oxides by H₂, the mean absolute error was 0.46 eV (20% of the mean size) in ωB97M-V, 0.55 (23%) in ωB97M(2) and 0.35 (15%) in CCSD(T). So ωB97M-V missed our pass mark (0.5 eV and 15%). On the 26 reactions by which the slabs' methods were checked, the mean absolute error was 0.72 eV (21% of the mean size) in ωB97M-V, 0.85 (25%) in ωB97M(2) and 0.32 (9.4%) in CCSD(T). On the 3 that burn ligands, the mean absolute error was 1.68 eV (2.7% of the mean size) in ωB97M-V, 1.68 (2.7%) in ωB97M(2) and 0.32 (2.1%) in CCSD(T) (on the 1 that gave a value). No scored case had Rh or Ir.", "enthalpy_at_25_°C_eV": {"ωB97M-V": -68.0, "ωB97M(2)": -66.66}}}, "doses": [{"dose": "W((CH3)3CN)2(N(CH3)2)2", "sum": "W((CH3)3CN)2(N(CH3)2)2(g) → W(s) + 15 H2(g) + 2 N2(g) + 6 C2*", "steps": [{"step": "W((CH3)3CN)2(N(CH3)2)2(g) → W((CH3)3CN)2(N(CH3)2)2*", "rev-vdW-DF2": [-4.58, 0.0, 3.6, 3.6, 3.5], "r²SCAN+rVV10": [-5.2, 0.0, 3.6, 3.6, 3.5], "optB88-vdW": [-4.61, 0.0, 3.6, 3.6, 3.5], "RPBE": [-0.61, 0.0, -0.2, -1.4, -2.1]}, {"step": "W((CH3)3CN)2(N(CH3)2)2* → W((CH3)3CN)2(N(CH3)2)* + N(CH3)2*", "rev-vdW-DF2": [-0.97, 0.19, 12.0, 12.3, 12.5], "r²SCAN+rVV10": [-1.11, 0.18, 12.1, 12.4, 12.6], "optB88-vdW": [-0.86, 0.2, 11.9, 12.2, 12.5], "RPBE": [-1.41, 0.0, 13.0, 13.1, 13.1], "bonds_at_the_saddle": "W–N 3.57 Å", "log10_prefactor": 14.0}, {"step": "W((CH3)3CN)2(N(CH3)2)* → W((CH3)3CN)2* + N(CH3)2*", "rev-vdW-DF2": [-0.44, 0.96, 2.8, 4.5, 5.7], "r²SCAN+rVV10": [-0.4, 1.01, 2.3, 4.1, 5.3], "optB88-vdW": [-0.46, 1.0, 2.4, 4.1, 5.4], "RPBE": [-0.55, 1.39, -1.8, 0.7, 2.5], "bonds_at_the_saddle": "W–N 2.59 Å", "log10_prefactor": 12.9}, {"step": "W((CH3)3CN)2* → W(CH3C(CH2)(CH3)N)((CH3)3CN)* + H*", "rev-vdW-DF2": [-0.76, 0.68, 6.2, 7.1, 7.8], "r²SCAN+rVV10": [-1.08, 0.5, 8.2, 8.8, 9.2], "optB88-vdW": [-0.46, 0.98, 3.1, 4.5, 5.6], "RPBE": [0.06, 1.5, -2.4, 0.0, 1.7], "bonds_at_the_saddle": "C–H 1.41 Å", "log10_prefactor": 13.2}, {"step": "W(CH3C(CH2)(CH3)N)((CH3)3CN)* → W((CH3)3CN)* + CH3C(CH2)(CH3)N*", "rev-vdW-DF2": [-0.15, 0.86, 5.2, 6.9, 8.0], "r²SCAN+rVV10": [-0.23, 1.01, 3.6, 5.5, 6.9], "optB88-vdW": [-0.17, 0.74, 6.5, 7.9, 8.9], "RPBE": [-0.37, 0.4, 10.2, 10.9, 11.5], "bonds_at_the_saddle": "W–C 3.19 Å", "log10_prefactor": 14.5}, {"step": "W((CH3)3CN)* → W(CH3C(CH2)(CH3)N)* + H*", "rev-vdW-DF2": [-0.2, 0.68, 6.5, 7.6, 8.3], "r²SCAN+rVV10": [-0.3, 0.7, 6.3, 7.4, 8.2], "optB88-vdW": [-0.15, 0.75, 5.8, 7.0, 7.8], "RPBE": [-0.17, 0.72, 6.1, 7.2, 8.0], "bonds_at_the_saddle": "C–H 1.49 Å", "log10_prefactor": 13.5}, {"step": "W(CH3C(CH2)(CH3)N)* → W* + CH3C(CH2)(CH3)N*", "rev-vdW-DF2": [-0.29, 0.15, 11.0, 11.3, 11.5], "r²SCAN+rVV10": [-0.36, 0.14, 11.1, 11.4, 11.6], "optB88-vdW": [-0.22, 0.16, 10.8, 11.1, 11.4], "RPBE": [-0.25, 0.21, 10.4, 10.8, 11.0], "bonds_at_the_saddle": "W–C 2.58 Å", "log10_prefactor": 12.6}, {"step": "CH3C(CH2)(CH3)N* → CH3C(CH3)N* + CH2*", "times": "2", "rev-vdW-DF2": [-0.38, 0.55, 8.2, 9.2, 9.8], "r²SCAN+rVV10": [-0.45, 0.53, 8.4, 9.3, 9.9], "optB88-vdW": [-0.34, 0.59, 7.8, 8.8, 9.5], "RPBE": [-0.37, 0.59, 7.7, 8.7, 9.5], "bonds_at_the_saddle": "C–C 2.09 Å", "log10_prefactor": 14.0}, {"step": "CH3C(CH3)N* → CH3C(CH2)N* + H*", "times": "2", "rev-vdW-DF2": [-0.7, 0.57, 8.0, 8.9, 9.5], "r²SCAN+rVV10": [-0.9, 0.59, 7.8, 8.7, 9.3], "optB88-vdW": [-0.58, 0.65, 7.2, 8.2, 8.9], "RPBE": [-0.59, 0.64, 7.3, 8.3, 9.0], "bonds_at_the_saddle": "C–H 1.54 Å", "log10_prefactor": 13.9}, {"step": "CH3C(CH2)N* → CH3C(CH)N* + H*", "times": "2", "rev-vdW-DF2": [-0.54, 0.35, 10.4, 10.9, 11.2], "r²SCAN+rVV10": [-0.64, 0.35, 10.4, 10.9, 11.3], "optB88-vdW": [-0.54, 0.39, 10.0, 10.6, 11.0], "RPBE": [-0.55, 0.37, 10.2, 10.7, 11.1], "bonds_at_the_saddle": "C–H 1.53 Å", "log10_prefactor": 14.0}, {"step": "CH3C(CH)N* → CH3CN* + CH*", "times": "2", "rev-vdW-DF2": [-0.93, 0.64, 7.1, 8.2, 8.9], "r²SCAN+rVV10": [-1.23, 0.55, 8.1, 9.0, 9.6], "optB88-vdW": [-0.84, 0.73, 6.1, 7.3, 8.2], "RPBE": [-0.96, 0.71, 6.3, 7.6, 8.4], "bonds_at_the_saddle": "C–C 1.91 Å", "log10_prefactor": 13.8}, {"step": "N(CH3)2* → CH3NCH2* + H*", "times": "2", "rev-vdW-DF2": [-0.93, 0.49, 8.7, 9.4, 9.9], "r²SCAN+rVV10": [-1.16, 0.49, 8.6, 9.3, 9.8], "optB88-vdW": [-0.8, 0.57, 7.8, 8.7, 9.3], "RPBE": [-0.86, 0.54, 8.1, 8.9, 9.5], "bonds_at_the_saddle": "C–H 1.47 Å", "log10_prefactor": 13.7}, {"step": "CH3NCH2* → CH3NCH* + H*", "times": "2", "rev-vdW-DF2": [-0.7, 0.27, 11.2, 11.6, 11.9], "r²SCAN+rVV10": [-0.89, 0.28, 11.1, 11.5, 11.8], "optB88-vdW": [-0.64, 0.3, 11.0, 11.4, 11.7], "RPBE": [-0.67, 0.29, 11.0, 11.4, 11.7], "bonds_at_the_saddle": "C–H 1.63 Å", "log10_prefactor": 14.0}, {"step": "CH3NCH* → CH3N* + CH*", "times": "2", "rev-vdW-DF2": [-1.26, 0.59, 7.2, 8.2, 8.9], "r²SCAN+rVV10": [-1.36, 0.69, 6.2, 7.4, 8.2], "optB88-vdW": [-1.29, 0.53, 7.8, 8.7, 9.4], "RPBE": [-1.3, 0.57, 7.4, 8.4, 9.1], "bonds_at_the_saddle": "C–N 2.00 Å", "log10_prefactor": 13.4}, {"step": "CH3CN* → CH2CN* + H*", "times": "2", "rev-vdW-DF2": [0.31, 0.92, 4.6, 6.1, 7.1], "r²SCAN+rVV10": [0.25, 0.96, 4.1, 5.7, 6.8], "optB88-vdW": [0.38, 1.0, 3.7, 5.4, 6.5], "RPBE": [0.41, 1.05, 3.2, 4.9, 6.1], "bonds_at_the_saddle": "C–H 1.59 Å", "log10_prefactor": 14.1}, {"step": "CH2CN* → CHCN* + H*", "times": "2", "rev-vdW-DF2": [-0.27, 0.78, 6.0, 7.2, 8.1], "r²SCAN+rVV10": [-0.45, 0.71, 6.8, 7.9, 8.6], "optB88-vdW": [-0.16, 0.89, 4.8, 6.2, 7.2], "RPBE": [-0.13, 0.92, 4.5, 6.0, 7.0], "bonds_at_the_saddle": "C–H 1.43 Å", "log10_prefactor": 14.1}, {"step": "CHCN* → CN* + CH*", "times": "2", "rev-vdW-DF2": [-1.27, 0.35, 9.8, 10.4, 10.8], "r²SCAN+rVV10": [-1.48, 0.36, 9.7, 10.3, 10.8], "optB88-vdW": [-1.31, 0.33, 10.0, 10.6, 11.0], "RPBE": [-1.34, 0.35, 9.8, 10.4, 10.8], "bonds_at_the_saddle": "C–C 1.94 Å", "log10_prefactor": 13.5}, {"step": "CH3N* → CH2N* + H*", "times": "2", "rev-vdW-DF2": [-0.19, 0.52, 8.1, 8.8, 9.3], "r²SCAN+rVV10": [-0.3, 0.49, 8.4, 9.1, 9.6], "optB88-vdW": [-0.13, 0.6, 7.2, 8.1, 8.7], "RPBE": [-0.11, 0.62, 7.0, 7.9, 8.6], "bonds_at_the_saddle": "C–H 1.56 Å", "log10_prefactor": 13.4}, {"step": "CH2N* → HCN* + H*", "times": "2", "rev-vdW-DF2": [-0.84, 0.38, 10.5, 10.9, 11.3], "r²SCAN+rVV10": [-1.12, 0.27, 11.6, 11.9, 12.1], "optB88-vdW": [-0.72, 0.49, 9.3, 10.0, 10.5], "RPBE": [-0.79, 0.45, 9.7, 10.3, 10.7], "bonds_at_the_saddle": "C–H 1.45 Å", "log10_prefactor": 14.3}, {"step": "HCN* → CN* + H*", "times": "2", "rev-vdW-DF2": [-0.06, 1.19, 2.1, 4.1, 5.5], "r²SCAN+rVV10": [-0.16, 1.24, 1.5, 3.6, 5.1], "optB88-vdW": [-0.03, 1.22, 1.8, 3.8, 5.3], "RPBE": [-0.04, 1.24, 1.5, 3.6, 5.1], "bonds_at_the_saddle": "C–H 1.61 Å", "log10_prefactor": 14.5}, {"step": "CN* → C* + N*", "times": "4", "rev-vdW-DF2": [-0.63, 1.5, -2.3, 0.4, 2.3], "r²SCAN+rVV10": [-0.75, 1.57, -3.1, -0.3, 1.8], "optB88-vdW": [-0.63, 1.48, -2.1, 0.6, 2.5], "RPBE": [-0.54, 1.49, -2.2, 0.5, 2.4], "bonds_at_the_saddle": "C–N 1.85 Å", "log10_prefactor": 13.6}, {"step": "CH2* → CH* + H*", "times": "2", "rev-vdW-DF2": [-0.88, 0.18, 11.9, 12.1, 12.2], "r²SCAN+rVV10": [-1.08, 0.09, 12.8, 12.9, 12.9], "optB88-vdW": [-0.86, 0.22, 11.4, 11.7, 11.9], "RPBE": [-0.92, 0.15, 12.2, 12.3, 12.5], "bonds_at_the_saddle": "C–H 1.46 Å", "log10_prefactor": 13.7}, {"step": "CH* → C* + H*", "times": "8", "rev-vdW-DF2": [0.11, 1.28, 0.6, 2.8, 4.4], "r²SCAN+rVV10": [0.01, 1.27, 0.7, 2.9, 4.4], "optB88-vdW": [0.17, 1.33, 0.1, 2.3, 4.0], "RPBE": [0.25, 1.32, 0.2, 2.5, 4.1], "bonds_at_the_saddle": "C–H 1.58 Å", "log10_prefactor": 14.1}, {"step": "2 C* → C2*", "times": "6", "rev-vdW-DF2": [-0.17, 1.71, -4.8, -1.7, 0.5], "r²SCAN+rVV10": [-0.07, 1.87, -6.5, -3.1, -0.7], "optB88-vdW": [-0.24, 1.65, -4.1, -1.1, 1.0], "RPBE": [-0.37, 1.5, -2.5, 0.2, 2.2], "bonds_at_the_saddle": "C–C 2.04 Å", "log10_prefactor": 13.4}, {"step": "2 H* → H2*", "times": "15", "rev-vdW-DF2": [1.03, 1.07, 2.5, 4.6, 6.0], "r²SCAN+rVV10": [1.21, 1.23, 0.6, 3.0, 4.8], "optB88-vdW": [1.0, 1.05, 2.8, 4.7, 6.1], "RPBE": [1.01, 1.06, 2.7, 4.7, 6.1], "bonds_at_the_saddle": "H–H 1.05 Å", "log10_prefactor": 14.0}, {"step": "H2* → H2(g)", "times": "15", "rev-vdW-DF2": [0.43, 0.43, 10.3, 11.0, 11.5], "r²SCAN+rVV10": [0.58, 0.58, 8.8, 9.7, 10.4], "optB88-vdW": [0.37, 0.37, 11.0, 11.5, 11.9], "RPBE": [0.25, 0.25, 12.2, 12.6, 12.8], "log10_prefactor": 14.8}, {"step": "2 N* → N2*", "times": "2", "rev-vdW-DF2": [2.17, 2.52, -13.3, -8.6, -5.3], "r²SCAN+rVV10": [2.31, 2.74, -15.6, -10.6, -7.0], "optB88-vdW": [2.24, 2.54, -13.4, -8.8, -5.5], "RPBE": [2.15, 2.49, -12.9, -8.3, -5.1], "bonds_at_the_saddle": "N–N 1.79 Å", "log10_prefactor": 13.5}, {"step": "N2* → N2(g)", "times": "2", "rev-vdW-DF2": [1.7, 1.7, -1.6, 1.5, 3.6], "r²SCAN+rVV10": [2.02, 2.02, -5.1, -1.4, 1.2], "optB88-vdW": [1.55, 1.55, 0.0, 2.8, 4.8], "RPBE": [0.9, 0.9, 6.9, 8.5, 9.7], "log10_prefactor": 16.4}, {"step": "W* → W(s)", "reaction_energy_eV": {"rev-vdW-DF2": -1.3, "r²SCAN+rVV10": -1.36, "optB88-vdW": -1.22, "RPBE": -1.2}}]}, {"dose": "N2O", "sum": "24 N2O(g) + 6 C2* → 12 CO2(g) + 24 N2(g)", "steps": [{"step": "N2O(g) → N2O*", "times": "24", "rev-vdW-DF2": [-0.71, 0.0, 5.1, 5.0, 5.0], "r²SCAN+rVV10": [-0.77, 0.0, 5.1, 5.0, 5.0], "optB88-vdW": [-0.72, 0.0, 5.1, 5.0, 5.0], "RPBE": [-0.27, 0.0, 5.1, 5.0, 4.8]}, {"step": "N2O* → N2* + O*", "times": "24", "note": "Its lowest proposed path had no saddle. Any further barrier is the height of a pose on that path over the lowest one.", "rev-vdW-DF2": [-5.56, 0.0, 13.0, 13.1, 13.1], "r²SCAN+rVV10": [-6.16, 0.0, 13.0, 13.1, 13.1], "optB88-vdW": [-5.51, 0.0, 13.0, 13.1, 13.1], "RPBE": [-4.82, 0.0, 13.0, 13.1, 13.1], "log10_prefactor": 13.1}, {"step": "C2* + O* → CCO*", "times": "6", "rev-vdW-DF2": [2.29, 2.89, -17.4, -12.1, -8.3], "r²SCAN+rVV10": [2.57, 3.2, -20.7, -14.8, -10.6], "optB88-vdW": [2.31, 2.9, -17.4, -12.1, -8.3], "RPBE": [2.12, 2.87, -17.2, -11.9, -8.1], "bonds_at_the_saddle": "C–O 1.58 Å", "log10_prefactor": 13.4}, {"step": "CCO* → CO* + C*", "times": "6", "rev-vdW-DF2": [-0.27, 0.83, 4.9, 6.5, 7.6], "r²SCAN+rVV10": [-0.43, 0.89, 4.3, 6.0, 7.1], "optB88-vdW": [-0.26, 0.77, 5.6, 7.0, 8.0], "RPBE": [-0.22, 0.62, 7.2, 8.3, 9.2], "bonds_at_the_saddle": "C–C 1.76 Å", "log10_prefactor": 13.8}, {"step": "N2* → N2(g)", "times": "24", "values": "as above"}, {"step": "C* + O* → CO*", "times": "6", "rev-vdW-DF2": [1.85, 2.49, -13.0, -8.4, -5.2], "r²SCAN+rVV10": [2.06, 2.76, -15.9, -10.8, -7.2], "optB88-vdW": [1.81, 2.45, -12.6, -8.0, -4.9], "RPBE": [1.53, 2.36, -11.6, -7.2, -4.2], "bonds_at_the_saddle": "C–O 1.88 Å", "log10_prefactor": 13.5}, {"step": "CO* + O* → CO2*", "times": "12", "rev-vdW-DF2": [1.52, 1.69, -5.3, -2.2, 0.0], "r²SCAN+rVV10": [1.7, 1.89, -7.4, -3.9, -1.4], "optB88-vdW": [1.53, 1.68, -5.2, -2.1, 0.1], "RPBE": [1.56, 1.71, -5.5, -2.4, -0.1], "bonds_at_the_saddle": "C–O 1.69 Å", "log10_prefactor": 12.7}, {"step": "CO2* → CO2(g)", "times": "12", "rev-vdW-DF2": [1.63, 1.63, -0.7, 2.3, 4.4], "r²SCAN+rVV10": [1.89, 1.89, -3.5, 0.0, 2.4], "optB88-vdW": [1.58, 1.58, -0.2, 2.7, 4.7], "RPBE": [0.7, 0.7, 9.2, 10.4, 11.3], "log10_prefactor": 16.6}]}]}, "competing_reactions": {"fastest_steps_of_each_reactant_and_ligand": {"W((CH3)3CN)2(N(CH3)2)2*": [{"step": "W((CH3)3CN)2(N(CH3)2)2* → W((CH3)3CN)2(N(CH3)2)* + N(CH3)2*", "values": "as above"}, {"step": "W((CH3)3CN)2(N(CH3)2)2* → W(CH3C(CH2)(CH3)N)((CH3)3CN)(N(CH3)2)2* + H*", "rev-vdW-DF2": [-0.68, 0.55, 8.5, 9.3, 9.8], "r²SCAN+rVV10": [-0.81, 0.58, 8.1, 9.0, 9.6], "optB88-vdW": [-0.56, 0.64, 7.5, 8.5, 9.2], "RPBE": [-0.55, 0.68, 7.1, 8.2, 8.9], "bonds_at_the_saddle": "C–H 1.51 Å", "log10_prefactor": 14.1}, {"step": "W((CH3)3CN)2(N(CH3)2)2* → W((CH3)3CN)2(CH3NCH2)(N(CH3)2)* + H*", "rev-vdW-DF2": [-1.07, 0.54, 8.3, 9.1, 9.7], "r²SCAN+rVV10": [-1.29, 0.51, 8.5, 9.3, 9.8], "optB88-vdW": [-0.92, 0.7, 6.6, 7.7, 8.5], "RPBE": [-1.03, 0.88, 4.7, 6.1, 7.1], "bonds_at_the_saddle": "C–H 1.54 Å", "log10_prefactor": 13.8}, {"step": "W((CH3)3CN)2(N(CH3)2)2* → W((CH3)3CN)2(N(CH3)2)2(g)", "rev-vdW-DF2": [4.58, 4.58, -25.4, -16.9, -10.9], "r²SCAN+rVV10": [5.2, 5.2, -32.0, -22.3, -15.5], "optB88-vdW": [4.61, 4.61, -25.8, -17.2, -11.1], "RPBE": [0.61, 0.61, 13.0, 13.1, 13.1], "log10_prefactor": 23.4}], "N2O*": [{"step": "N2O* → NO* + N*", "note": "Its top isn't a converged saddle, but is held where a learned potential's was.", "rev-vdW-DF2": [-4.33, 0.0, 13.0, 13.1, 13.1], "r²SCAN+rVV10": [-4.78, 0.0, 13.0, 13.1, 13.1], "optB88-vdW": [-4.34, 0.0, 13.0, 13.1, 13.1], "RPBE": [-3.73, 0.0, 13.0, 13.1, 13.1], "log10_prefactor": 13.1}, {"step": "N2O* → N2* + O*", "values": "as above"}, {"step": "N2O* → N2O(g)", "rev-vdW-DF2": [0.71, 0.71, 8.0, 9.2, 10.0], "r²SCAN+rVV10": [0.77, 0.77, 7.4, 8.7, 9.6], "optB88-vdW": [0.72, 0.72, 8.0, 9.2, 10.0], "RPBE": [0.27, 0.27, 12.8, 13.1, 13.1], "log10_prefactor": 15.5}], "(CH3)3CN*": [{"step": "(CH3)3CN* → CH3C(CH2)(CH3)N* + H*", "rev-vdW-DF2": [-0.32, 0.85, 5.2, 6.5, 7.4], "r²SCAN+rVV10": [-0.48, 0.87, 5.0, 6.4, 7.3], "optB88-vdW": [-0.18, 0.95, 4.1, 5.6, 6.7], "RPBE": [-0.12, 0.98, 3.8, 5.3, 6.4], "bonds_at_the_saddle": "C–H 1.56 Å", "log10_prefactor": 14.0}, {"step": "(CH3)3CN* + O* → CH3C(CH2)(CH3)N* + OH*", "rev-vdW-DF2": [0.97, 1.61, -3.7, -0.9, 1.0], "r²SCAN+rVV10": [0.93, 1.66, -4.2, -1.4, 0.6], "optB88-vdW": [1.09, 1.7, -4.7, -1.7, 0.3], "RPBE": [1.17, 1.8, -5.7, -2.6, -0.4], "bonds_at_the_saddle": "C–H 1.56 Å, H–O 1.13 Å", "log10_prefactor": 13.2}], "N(CH3)2*": [{"step": "N(CH3)2* → CH3NCH2* + H*", "values": "as above"}]}, "the_precursor_alone": {"about": "One dose and purge of the precursor on the clean face at 400 °C, in rev-vdW-DF2's simulation.", "gases_given_off_less_taken_up_per_nm2": {"H2(g)": 11, "W((CH3)3CN)2(N(CH3)2)2(g)": -0.76, "N2(g)": 0.04, "CH3C(CH2)CH3(g)": 0.0084}, "left_on_each_nm2": {"C2*": 4.5, "N*": 2.9, "C*": 0.061}, "one_of_its_routes": "W((CH3)3CN)2(N(CH3)2)2(g) → W(s) + 15 H2(g) + 6 C2* + 4 N*", "steps": [{"step": "W((CH3)3CN)2(N(CH3)2)2(g) → W((CH3)3CN)2(N(CH3)2)2*", "values": "as above"}, {"step": "W((CH3)3CN)2(N(CH3)2)2* → W((CH3)3CN)2(N(CH3)2)* + N(CH3)2*", "values": "as above"}, {"step": "W((CH3)3CN)2(N(CH3)2)* → W((CH3)3CN)2* + N(CH3)2*", "values": "as above"}, {"step": "W((CH3)3CN)2* → W(CH3C(CH2)(CH3)N)((CH3)3CN)* + H*", "values": "as above"}, {"step": "W(CH3C(CH2)(CH3)N)((CH3)3CN)* → W((CH3)3CN)* + CH3C(CH2)(CH3)N*", "values": "as above"}, {"step": "W((CH3)3CN)* → W(CH3C(CH2)(CH3)N)* + H*", "values": "as above"}, {"step": "W(CH3C(CH2)(CH3)N)* → W* + CH3C(CH2)(CH3)N*", "values": "as above"}, {"step": "CH3C(CH2)(CH3)N* → CH3C(CH3)N* + CH2*", "times": "2", "values": "as above"}, {"step": "CH3C(CH3)N* → CH3C(CH2)N* + H*", "times": "2", "values": "as above"}, {"step": "CH3C(CH2)N* → CH3C(CH)N* + H*", "times": "2", "values": "as above"}, {"step": "CH3C(CH)N* → CH3CN* + CH*", "times": "2", "values": "as above"}, {"step": "N(CH3)2* → CH3NCH2* + H*", "times": "2", "values": "as above"}, {"step": "CH3NCH2* → CH3NCH* + H*", "times": "2", "values": "as above"}, {"step": "CH3NCH* → CH3N* + CH*", "times": "2", "values": "as above"}, {"step": "CH3CN* → CH2CN* + H*", "times": "2", "values": "as above"}, {"step": "CH2CN* → CHCN* + H*", "times": "2", "values": "as above"}, {"step": "CHCN* → CN* + CH*", "times": "2", "values": "as above"}, {"step": "CH3N* → CH2N* + H*", "times": "2", "values": "as above"}, {"step": "CH2N* → HCN* + H*", "times": "2", "values": "as above"}, {"step": "HCN* → CH* + N*", "times": "2", "rev-vdW-DF2": [-0.8, 0.97, 3.3, 5.0, 6.3], "r²SCAN+rVV10": [-0.92, 1.04, 2.6, 4.5, 5.8], "optB88-vdW": [-0.84, 0.92, 3.9, 5.5, 6.7], "RPBE": [-0.83, 0.98, 3.2, 5.0, 6.2], "bonds_at_the_saddle": "C–N 2.00 Å", "log10_prefactor": 13.6}, {"step": "CN* → C* + N*", "times": "2", "values": "as above"}, {"step": "CH2* → CH* + H*", "times": "2", "values": "as above"}, {"step": "CH* → C* + H*", "times": "10", "values": "as above"}, {"step": "2 C* → C2*", "times": "6", "values": "as above"}, {"step": "2 H* → H2*", "times": "15", "values": "as above"}, {"step": "H2* → H2(g)", "times": "15", "values": "as above"}, {"step": "W* → W(s)", "values": "as above"}]}, "by_thermodynamics": {"about": "Each reactant's most favourable overall reaction by itself or with the film, whatever its rate, among the calculated solids and this network's gases, by rev-vdW-DF2's free energy at 300 °C.", "W((CH3)3CN)2(N(CH3)2)2": {"reaction": "19 W(s) + W((CH3)3CN)2(N(CH3)2)2(g) → 4 W2N(s) + 12 WC(s) + 15 H2(g)", "electronic energy, and free energy at 200, 300 and 400 °C with each gas at 1 bar, in eV": {"rev-vdW-DF2": [-3.32, -14.01, -15.5, -17.01], "r²SCAN+rVV10": [-1.7, -12.39, -13.88, -15.39], "optB88-vdW": [-2.78, -13.46, -14.96, -16.47], "RPBE": [2.72, -7.97, -9.46, -10.97]}, "agreement": "The functionals agree on the sign at 300 °C, where they differ by up to 6.04 eV, or 45% of its mean size."}, "N2O": {"reaction": "4.362 W(s) + N2O(g) → 0.02128 W17O47(s) + 2 W2N(s)", "electronic energy, and free energy at 200, 300 and 400 °C with each gas at 1 bar, in eV": {"rev-vdW-DF2": [-4.98, -4.14, -3.96, -3.78], "r²SCAN+rVV10": [-5.13, -4.29, -4.1, -3.92], "optB88-vdW": [-5.22, -4.37, -4.19, -4.01], "RPBE": [-3.29, -2.45, -2.27, -2.09]}, "agreement": "The functionals agree on the sign at 300 °C, where they differ by up to 1.92 eV, or 53% of its mean size."}}, "decomposition_in_the_gas": {"method": "Single points in Gaussian bases in our DFT code, on PBE0-D3(BJ) structures, for the single steps that a search with the learned potential OrbMol-v2 found likeliest. Saddles have transition-state theory's rates, and bonds that break without one a ceiling, from rejoining at every collision. The rates are for 10 Pa of the vapour in 100 Pa of N2, and are forward ones alone, so less is lost where the products rejoin. Surfaces, chains and routes of several steps aren't counted, and can be far faster. Against 5 measured rates of silanes' and aluminium alkyls' eliminations at high pressure, the rates were off by a mean factor of 18.1 in ωB97M-V, 19.8 in PBE0-D3(BJ) and 86.0 in r²SCAN-D4. As free-energy barriers, in ωB97M-V, 8 differences between them of over 0.2 eV (0.68 on average) were 29% off, and 100% had the right sign. So ωB97M-V missed our pass mark (tenfold, with differences under 50% off and 85% right in sign). No transition metal's rate was checked, nor the slowing at low pressure. These rates aren't in the simulation.", "W((CH3)3CN)2(N(CH3)2)2": {"fastest_at_400_°C": "W((CH3)3CN)2(N(CH3)2)2 → W((CH3)3CN)2(CH3NCH2) + HN(CH3)2", "log10 of the calculated channels' forward rate per second at 200, 300 and 400 °C": {"ωB97M-V": [-10.3, -5.3, -1.9], "PBE0-D3(BJ)": [-10.3, -5.1, -1.4], "r²SCAN-D4": [-8.5, -3.5, -0.1], "ωB97M(2)": [-10.2, -5.3, -1.8]}}, "N2O": {"fastest_at_400_°C": "N2O → N2 + O", "doubts": ["Some of these results are doubtful; see the notes after them."], "log10 of a ceiling on the calculated channels' forward rate per second at 200, 300 and 400 °C": {"ωB97M-V": [-8.2, -5.2, -3.2], "PBE0-D3(BJ)": [-12.3, -8.5, -5.9], "r²SCAN-D4": [-14.2, -10.2, -7.3], "ωB97M(2)": [-8.5, -5.5, -3.4], "CCSD(T)": [-7.4, -4.6, -2.6]}, "notes_on_the_results": {"doubts": ["The fastest channel, N2O → N2 + O, needs a change of spin, so its real rate may be lower by many powers of ten."]}}}}, "simulated_growth": {"about": "Simulated every 25 °C. Growth is the metal's atoms a nm² in the last cycle, and counts from 0.15. It's unlimited, as in chemical vapour deposition, if it's over 30 or if a dose of the precursor by itself still deposits over a quarter as much after 200 to 1,900 s of it, on the shared steps, which lack any traps or routes that this cycle's add. That deposit may then still be changing, by tenfold or more. What one reactant deposits otherwise is named at about that share, and etching is a net loss of the metal. Such rates assume an endless supply of gas. Self-limited growth needn't be saturated, since the cycle may clear the residues that stop a reactant by itself. A window is where growth is self-limited, the metal's share of the deposit is within 9 at.% of the film's, the precursor doesn't go on depositing with its residues, and no foreign solid is named. One is named only if it's favoured at the end of every dose (in unlimited growth, of the precursor's), among the elements and the incomplete set of compounds, nearly all binary, that were calculated. The face also has to hold over one atom a nm² of each of its foreign elements, even if only in whole ligands, so a solid may be favoured within a window too. Of several, the one that gains most for each of its atoms is named, though another may be more stable. All four functionals put every checked deposition from a halide, a carbonyl or RuO4 too far uphill, by about half of its enthalpy's mean size, so a lack of growth, or etching, may be false even where they agree.", "doubt": "The precursor's carbon has no sink in the model's main runs, so any that stays shuts the face, and limits the growth by assumption. A lack of deposition by the precursor alone, or a window's upper end, is therefore no sign that it's stable. In the other limit, if its carbon can also become graphite with no barrier, which may be too easy, the precursor alone first goes on depositing at 450 °C in rev-vdW-DF2. Only bare C atoms and chains become graphite, so any other fragments can jam the face, and delay that by over 100 K. Near or below the simulated amounts of O*, DFT's layers rebuild the face or react, so their saturation is unsure, and a real face may go on reacting.", "rev-vdW-DF2": {"outcomes": {"50 to 425 °C": "no growth of W, with solid W17O47 favoured", "450 to 650 °C": "self-limited growth"}, "°C": [100, 150, 200, 250, 300, 350, 400], "W in a cycle": [0, 0, 0, 0, 0, 0, 0], "W from the precursor alone, with no sink for its carbon": [0, 0, 0, 0, 0, 0, 0], "W from the precursor alone, if its residues can form solids, and its carbon graphite, with no barrier": [0, 0, 0, 0, 0, 0, 0.022], "C left in broken ligands by its first dose": [12, 12, 11, 10, 10, 9.5, 9.0], "at_400_°C_where_the_cycles_give_no_growth": {"left_on_each_nm2": {"O*": 19, "CN*": 6.2, "WO(N(CH3)2)*": 0.18, "WO((CH3)3CN)*": 0.12}}}, "r²SCAN+rVV10": {"outcomes": {"50 to 125 °C": "no growth of W, with solid W17O47 favoured", "150 °C": "no growth of W, with solid WO3 favoured", "175 to 500 °C": "no growth of W, with solid W17O47 favoured", "525 to 650 °C": "self-limited growth"}, "°C": [100, 150, 200, 250, 300, 350, 400], "W in a cycle": [0, 0, 0, 0, 0, 0, 0], "W from the precursor alone, with no sink for its carbon": [0, 0, 0, 0, 0, 0, 0], "W from the precursor alone, if its residues can form solids, and its carbon graphite, with no barrier": [0, 0, 0, 0, 0, 0, 0], "C left in broken ligands by its first dose": [11, 12, 11, 10, 10, 9.8, 9.5], "at_400_°C_where_the_cycles_give_no_growth": {"left_on_each_nm2": {"O*": 19, "CN*": 4.9, "WO(N(CH3)2)*": 0.75}}}, "optB88-vdW": {"outcomes": {"50 to 400 °C": "no growth of W, with solid W17O47 favoured", "425 °C": "self-limited growth, with solid W2N favoured", "450 to 650 °C": "self-limited growth"}, "°C": [100, 150, 200, 250, 300, 350, 400], "W in a cycle": [0, 0, 0, 0, 0, 0, 0], "W from the precursor alone, with no sink for its carbon": [0, 0, 0, 0, 0, 0, 0], "W from the precursor alone, if its residues can form solids, and its carbon graphite, with no barrier": [0, 0, 0, 0, 0, 0, 0.022], "C left in broken ligands by its first dose": [9.0, 12, 11, 10, 9.8, 9.5, 8.8], "at_400_°C_where_the_cycles_give_no_growth": {"left_on_each_nm2": {"O*": 19, "CN*": 6.1, "WO((CH3)3CN)*": 0.19, "WO(N(CH3)2)*": 0.13}}}, "RPBE": {"outcomes": {"50 to 250 °C": "no growth of W, with solid WO3 favoured", "275 °C": "no growth of W, with solid W17O47 favoured", "300 °C": "no growth of W, with solid WO3 favoured", "325 °C": "no growth of W, with solid W17O47 favoured", "350 °C": "no growth of W, with solid WO3 favoured", "375 °C": "no growth of W, with solid W17O47 favoured", "400 °C": "no growth of W, with solid WO3 favoured", "425 °C": "no growth of W, with solid W17O47 favoured", "450 to 650 °C": "no growth of W"}, "°C": [100, 150, 200, 250, 300, 350, 400], "W in a cycle": [0, 0, 0, 0, 0, 0, 0], "W from the precursor alone, with no sink for its carbon": [0, 0, 0, 0, 0, 0, 0], "W from the precursor alone, if its residues can form solids, and its carbon graphite, with no barrier": [0, 0, 0, 0, 0, 0, 0], "C left in broken ligands by its first dose": [1.1, 0.96, 1.1, 2.8, 2.0, 1.3, 0.81], "at_400_°C_where_the_cycles_give_no_growth": {"left_on_each_nm2": {"O*": 14, "CN*": 1.8}}}, "rev-vdW-DF2, if every adsorbate crowds every other": {"50 to 150 °C": "no growth of W, with solid W17O47 favoured", "175 to 200 °C": "no growth of W, with solid C favoured", "225 to 650 °C": "no growth of W, with solid W17O47 favoured"}}, "one_simulated_cycle": {"about": "Cycle 13 of rev-vdW-DF2's simulation at 450 °C, on each nm². Only the largest amounts are given.", "doses": [{"dose": "W((CH3)3CN)2(N(CH3)2)2", "gases_given_off_less_taken_up": {"H2(g)": 13, "CO(g)": 2.0, "CO2(g)": 2.0, "N2(g)": 1.3, "W((CH3)3CN)2(N(CH3)2)2(g)": -0.87}, "left_after_its_purge": {"O*": 12, "C2*": 3.2, "CN*": 1.9, "N*": 1.1, "C*": 0.23}}, {"dose": "N2O", "gases_given_off_less_taken_up": {"N2(g)": 30000, "N2O(g)": -30000, "O2(g)": 15000, "CO2(g)": 6.5, "NO(g)": 0.0057}, "left_after_its_purge": {"O*": 18, "CN*": 2.0}}]}, "simulated_window_up_to_400_°C": {"rev-vdW-DF2": "none", "r²SCAN+rVV10": "none", "optB88-vdW": "none", "RPBE": "none", "agreement": "No functional has one.", "rev-vdW-DF2, if every adsorbate crowds every other": "none", "solids_within_a_cycle": "At 450 °C rev-vdW-DF2 favours solid WC after W((CH3)3CN)2(N(CH3)2)2, by 0.27 eV an atom; and W17O47 after N2O, by 1.61 eV an atom. The model keeps such atoms on top, for another dose to remove, so a real film may be less pure, or that solid."}}